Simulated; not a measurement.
{"formula": "Lu2ReB6", "space_group": "Pbam", "property": "Bader charges", "method": {"name": "r²SCAN, with Bader's analysis of the density", "program": "our DFT code", "known_error": "In our tests on over 100 crystals, our DFT code's and VASP's mean charges of an element differed by 0.01 e in the median, and by about 0.3 e at most, in perchlorates, where our DFT code's match a calculation with all the electrons."}, "notes": ["Sites are numbered by element in the order of the structure's list, and are given only where an element's atoms differ by 0.05 e or more.", "A Bader charge is not an oxidation state: in a salt it's usually smaller, and in an alloy it also counts how the atoms share the space.", "Our own script averages the atoms' charges, and gives any maximum of the density on a bond between two like atoms of a non-metal or metalloid to those atoms.", "Electrons between the atoms, as in an electride, count as an atom's unless the density has a maximum there.", "The values leave out spin–orbit coupling."], "structure": {"cell": {"a": 9.041, "b": 11.381, "c": 3.596}, "sites": [["Lu", "4g", 0.0568, 0.1296, 0], ["Lu", "4g", 0.1776, 0.4138, 0], ["Re", "4g", 0.1388, 0.6795, 0], ["B", "4h", 0.0194, 0.288, 0.5], ["B", "4h", 0.0529, 0.5664, 0.5], ["B", "4h", 0.0993, 0.9723, 0.5], ["B", "4h", 0.1304, 0.8157, 0.5], ["B", "4h", 0.2068, 0.2354, 0.5], ["B", "4h", 0.2493, 0.0803, 0.5]], "relaxed_in": "r²SCAN", "starting_structure": "a calculated one from the Materials Project"}, "values": {"mean_charges_e": {"Lu": 1.69, "Re": 0.22, "B": -0.6}, "charges_of_unlike_sites_e": {"Lu1": 1.6, "Lu2": 1.78, "B1": -0.59, "B2": -0.53, "B3": -0.74, "B4": -0.57, "B5": -0.59, "B6": -0.6}, "mean_basin_volumes_Å3": {"Lu": 12.0, "Re": 15.0, "B": 8.9}}, "ground_state": {"method": "r²SCAN", "program": "our DFT code", "energy_above_hull_meV_per_atom": 0, "magnetic_order": "none"}, "run_times": {"this_property": ["Our DFT code, r²SCAN single point with Bader charges (36 atoms, 240 k-points): 67 s on 16 vCPUs (AMD EPYC)."]}}